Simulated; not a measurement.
{"formula": "Ti3SnCN", "space_group": "P-3m1", "property": "Bader charges", "method": {"name": "r²SCAN, with Bader's analysis of the density", "program": "our DFT code", "known_error": "In our tests on over 100 crystals, our DFT code's and VASP's mean charges of an element differed by 0.01 e in the median, and by about 0.3 e at most, in perchlorates, where our DFT code's match a calculation with all the electrons."}, "notes": ["Sites are numbered by element in the order of the structure's list, and are given only where an element's atoms differ by 0.05 e or more.", "A Bader charge is not an oxidation state: in a salt it's usually smaller, and in an alloy it also counts how the atoms share the space.", "Our own script averages the atoms' charges, and gives any maximum of the density on a bond between two like atoms of a non-metal or metalloid to those atoms.", "Electrons between the atoms, as in an electride, count as an atom's unless the density has a maximum there.", "The values leave out spin–orbit coupling."], "values": {"mean_charges_e": {"Ti": 1.58, "Sn": -0.89, "C": -1.96, "N": -1.88}, "charges_of_unlike_sites_e": {"Ti1": 1.74, "Ti2": 1.74, "Ti3": 1.48, "Ti4": 1.52}, "mean_basin_volumes_Å3": {"Ti": 9.2, "Sn": 25.1, "C": 13.1, "N": 12.0}}, "structure": {"cell": {"a": 3.107, "c": 18.59}, "sites": [["Ti", "1a", 0, 0, 0], ["Ti", "1b", 0, 0, 0.5], ["Ti", "2d", "1/3", "2/3", 0.1232], ["Ti", "2d", "1/3", "2/3", 0.3739], ["Sn", "2c", 0, 0, 0.2481], ["C", "2d", "1/3", "2/3", 0.5689], ["N", "2d", "1/3", "2/3", 0.934]], "relaxed_in": "r²SCAN", "starting_structure": "a calculated one from the Open Quantum Materials Database"}, "ground_state": {"method": "r²SCAN", "program": "our DFT code", "energy_above_hull_meV_per_atom": 38, "magnetic_order": "none"}, "run_times": {"this_property": ["Our DFT code, r²SCAN single point with Bader charges (12 atoms, 729 k-points): 24 s on 4 vCPUs (AMD EPYC)."]}}